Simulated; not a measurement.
{"series": "W(CH3C(CH2)(CH3)N)((CH3)3CN)(N(CH3)2)2*, on the clean faces of conductors", "what_changes": "the face", "about": "These values are gathered from the members' own records, and the series may have further members that aren't given here. A pair of members is compared in the methods that have both. The methods disagree on it if two put it in opposite orders, each by more than any stated margin, and it's otherwise too close to tell if one is within that margin. Signs are counted likewise. A percentage is null where the mean size is within the margin. Agreement between methods doesn't show that they're right.", "quantities": [{"quantity": "the energy of W(solid) + 12 CH4(g) + 4 NH3(g) → W(CH3C(CH2)(CH3)N)((CH3)3CN)(N(CH3)2)2* + 15.5 H2(g), in eV", "methods_and_checks": ["Plane-wave PAW DFT. rev-vdW-DF2 made the structures and vibrations, from starts that learned potentials proposed, and r²SCAN+rVV10, optB88-vdW and RPBE are single points on those structures. optB88-vdW is close kin to rev-vdW-DF2, so their agreement shows little, and RPBE has no dispersion, so it binds large fragments too weakly. A star marks what is adsorbed. Each fragment is alone in its cell on a clean face, where a film that grows is crowded and rough. Energies are electronic, with no zero-point energy unless they say so. Against 9 binding energies of H, O and small molecules on Ru, Rh and Ir, derived from measurements, the mean absolute error was 0.33 eV (29% of the mean size) in rev-vdW-DF2, 0.49 (43%) in r²SCAN+rVV10, 0.33 (29%) in optB88-vdW and 0.29 (25%) in RPBE. In rev-vdW-DF2, all of them were too strong. RPBE's error is mostly that of NH₃ and two alkanes, which it binds too weakly or not at all. In rev-vdW-DF2, 7 differences between them of over 0.2 eV (0.61 on average) were 25% off, and 100% had the right sign. So rev-vdW-DF2 missed our pass mark (0.2 eV and 25%, with differences under 50% off and 85% right in sign). Trends between faces are barely tested. No measured case had a halogen, a precursor or a large ligand, or was on Mo or a compound. In all 26 whole reactions that were checked against tabulated enthalpies (of metal halides, carbonyls and RuO₄), all four methods put the way from the gaseous precursor to the film too far uphill, by a mean 1.6 to 1.9 eV a molecule (47% to 57% of the mean size). Their spread doesn't show this error, and how it's shared among the steps is unknown."], "members": [{"member": "W(110)", "rev-vdW-DF2": 5.57, "r²SCAN+rVV10": 6.49, "optB88-vdW": 5.19, "RPBE": 12.07}, {"member": "tetragonal WSi₂(112)", "rev-vdW-DF2": 6.99, "r²SCAN+rVV10": 8.01, "optB88-vdW": 6.43, "RPBE": 12.91}], "agreement": {"margin": 0.05, "all methods but RPBE": {"on_each_member's_sign": {"agree": 2, "disagree": 0}, "on_each_pair's_order": {"agree": 1, "disagree": 0}}, "all methods": {"on_each_member's_sign": {"agree": 2, "disagree": 0}, "on_each_pair's_order": {"agree": 1, "disagree": 0}}, "r²SCAN+rVV10 against rev-vdW-DF2": {"on_each_member's_sign": {"agree": 2, "disagree": 0}, "on_each_pair's_order": {"agree": 1, "disagree": 0}, "mean_difference": 0.97, "mean_absolute_difference_as_percent_of_the_mean_size": 15.4, "mean_absolute_difference_in_changes_between_members_as_percent_of_their_mean_size": 7.0}, "optB88-vdW against rev-vdW-DF2": {"on_each_member's_sign": {"agree": 2, "disagree": 0}, "on_each_pair's_order": {"agree": 1, "disagree": 0}, "mean_difference": -0.47, "mean_absolute_difference_as_percent_of_the_mean_size": 7.5, "mean_absolute_difference_in_changes_between_members_as_percent_of_their_mean_size": 12.7}, "RPBE against rev-vdW-DF2": {"on_each_member's_sign": {"agree": 2, "disagree": 0}, "on_each_pair's_order": {"agree": 1, "disagree": 0}, "mean_difference": 6.21, "mean_absolute_difference_as_percent_of_the_mean_size": 98.9, "mean_absolute_difference_in_changes_between_members_as_percent_of_their_mean_size": 40.8}}}]}